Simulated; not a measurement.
{"formula": "ZrO2", "space_group": "P2_1/c", "property": "dielectric response", "method": {"name": "r²SCAN perturbation theory, at 0 K", "program": "dft", "known_error": "In our tests against measurements, in r²SCAN, electronic permittivities under 5, in transition metals' compounds, were typically 10% off (4 crystals), and static ones from 20 to 40 were 16% off (20, mostly measured at room temperature)."}, "notes": ["The indices and the reflectance, at normal incidence, hold well below the gap and above the vibrations, and the polarisability is by Clausius and Mossotti's relation. A single permittivity is a mean over directions, and the single index and the reflectance follow from the mean electronic permittivity. The principal indices are listed lowest first, and the birefringence is their spread.", "Tensors have x along a and y in the plane of a and b, and a Born tensor is that of the atom at its site's listed position, with a row for each direction of the field. An element's sites are numbered in the structure's order.", "The listed frequencies are harmonic, at Γ and transverse, with each degenerate set given once. Stability away from Γ wasn't calculated.", "The remaining notes are on the crystal's structure and ground state.", "The gap in r²SCAN is typically 20 to 30% too narrow, by our tests."], "structure": {"cell": {"a": 5.154, "b": 5.226, "c": 5.332, "beta": 99.41}, "sites": [["Zr", "4e", 0.2239, 0.0422, 0.2903], ["O", "4e", 0.0503, 0.7428, 0.5224], ["O", "4e", 0.4313, 0.1673, 0.6551]], "relaxed_in": "r²SCAN", "starting_structure": "a measured one from the Crystallography Open Database"}, "values": {"static_permittivity": 20.1, "electronic_permittivity": 4.86, "ionic_permittivity": 15.2, "refractive_index": 2.2, "principal_refractive_indices": [2.142, 2.231, 2.237], "birefringence": 0.095, "reflectance_below_the_gap": 0.141, "electronic_polarisability_Å3_per_formula_unit": 4.76, "static_permittivity_tensor": [[22.5, 0, 1.3], [0, 20.9, 0], [1.3, 0, 16.8]], "electronic_permittivity_tensor": [[4.94, 0, 0.15], [0, 4.98, 0], [0.15, 0, 4.65]], "born_charges_e": [{"site": "Zr", "mean": 5.3, "tensor": [[5.49, 0.39, 0.22], [0.14, 5.5, -0.16], [0.22, -0.36, 4.92]]}, {"site": "O1", "mean": -2.62, "tensor": [[-2.46, 0.2, -0.01], [0.23, -2.79, 0.39], [-0.03, 0.4, -2.61]]}, {"site": "O2", "mean": -2.68, "tensor": [[-3.03, 1.16, -0.2], [1.41, -2.71, -0.66], [-0.19, -0.7, -2.31]]}], "infrared_active_frequencies_cm-1": [175, 217, 242, 252, 295, 310, 338, 344, 394, 406, 476, 480, 565, 637, 713], "permittivity_that_each_adds": [0.02, 1.68, 0.15, 1.54, 0.1, 4.01, 1.38, 2.55, 1.67, 0.72, 0.37, 0.68, 0.19, 0.0, 0.16], "other_optical_frequencies_cm-1": [102, 171, 174, 186, 221, 302, 321, 328, 340, 377, 379, 467, 491, 533, 545, 602, 626, 748], "highest_polar_longitudinal_frequency_cm-1": 806}, "measured": ["Measured on ZrO2 (phase not stated): electronic permittivity 4.8 (from refractive index squared).", "Measured on ZrO2 (phase not stated): electronic permittivity 4.84.", "Measured: highest zone-centre phonon 757 cm⁻¹ (monoclinic, highest Raman-active mode, Raman spectroscopy).", "Measured: highest zone-centre phonon 753 cm⁻¹ (monoclinic, powder, Raman spectroscopy).", "Measured: refractive index 2.18 (baddeleyite, at 589 nm, mean over polarisations).", "Measured: refractive index 2.19 (baddeleyite, at 589 nm).", "Measured: refractive index 2.2 (baddeleyite, at 589 nm).", "Measured: size of the birefringence 0.07 (baddeleyite, single crystal, at 589 nm).", "Measured: static permittivity 25 (monoclinic).", "Measured on ZrO2 (fluorite, Fm-3m): zone-centre LO phonon 680 cm⁻¹."], "ground_state": {"method": "r²SCAN", "program": "dft", "energy_above_hull_meV_per_atom": 0, "magnetic_order": "none"}, "notes_on_the_results": {"notes": ["Of the 15.2 that the ions add to the mean permittivity, 4.01 comes from the vibration at 310 cm⁻¹ (kinetic energy 82% O and 18% Zr), 2.55 from that at 344 cm⁻¹ (58% O and 42% Zr) and 1.68 from that at 217 cm⁻¹ (93% O). The polar vibrations' mean frequency, weighted by what each adds and taken over inverse squares, is 309 cm⁻¹.", "The lowest optical vibration's kinetic energy is 96% O, and the highest one's 99% O.", "The structure's symmetry forbids piezoelectricity."]}, "run_times": {"this_property": ["r²SCAN DFPT Γ-point phonons, permittivity and Born charges with their ground state (12 atoms, 72 k-points, 288-point k-mesh for the field's response in a reduced basis): 5.0 min on 16 vCPUs (AMD EPYC)."]}}